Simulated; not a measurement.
{"material": "amorphous Nd₂Zn₂O₅ on Si", "family": "amorphous insulators on silicon, germanium and other cubic channels", "design": {"channel": "Si", "host": "Nd", "guest": "Zn", "share": 0.5, "nitrogen": 0}, "what": "one cell of amorphous Nd₂Zn₂O₅", "formula": "Nd24Zn24O60", "method": "Quenched from the melt with the learned potential PET-MAD, which also gave the vibrations, and relaxed with its cell in r²SCAN (our DFT code). The gap with vibrations is from one snapshot, so its difference from the gap at rest is noisy. A gap is at Γ. It passes over one filled level for every 20 anions, and up to as many empty ones that are spread over fewer than ten atoms. The optical permittivity is from r²SCAN in VASP.", "check_against_measurements": {"summary": "This method failed its check, against internal photoemission from one group on 12 channels and photoemission from seven groups on silicon. Between channels, a change in the insulator's conduction edge over the channel's valence edge was 0.68 eV off (root mean square), where 0.5 was allowed and predicting no change gives 0.70. A change of insulator was 0.69 eV off for electrons, against 0.64, and 0.87 for holes, against 0.92. Without silica, both were about twice as far off as predicting no change. Against internal photoemission, the conduction edges of insulators other than silica lay 0.5 eV too low on silicon, on average, and 0.5 eV too high on germanium. Barriers for holes were 0.7 eV too high on average, and Al₂O₃'s and HfO₂'s on silicon 0.9 to 2.3 eV too high. Nine of the alloy channels weren't compared, SiGe among them. The channel's gap, which the barrier for electrons subtracts, is unchecked, as are the density, the permittivity and the bonds.", "properties": {}}, "known_limit": "Where our DFT code holds a lanthanide's 4f shell in the core, it uses pslibrary's PAW files with an added f projector. That projector was set by agreement with VASP, so a repeat in VASP isn't wholly independent.", "caveats": ["The learned potential treated Nd as La. DFT has Nd with its 4f shell in the core, so the edges leave out any 4f levels.", "By our own rule, a cell is partly crystallised if its cations' strongest Bragg peak is over half a perfect crystal's. Glassy ones have 0.15 to 0.4 of it, and some lie between.", "The hybrid's gaps of these glasses can miss those of real films by about 2 eV either way. Silica's is 9.9 eV against a measured 8.9 (Afanas'ev and Stesmans, 2000)."], "quench_ps": 14.7, "partly_crystallised": false, "density_g_cm3": 6.256, "optical_permittivity_zz": 4.113, "gap_ev": {"r2scan": 2.653, "hse06": 3.72, "dielectric_dependent_pbe0": 4.387, "dielectric_dependent_pbe0_with_vibrations": 4.236}, "cations": {"Nd": {"anions_around": 6.417, "median_bond_angstrom": 2.422}, "Zn": {"anions_around": 3.958, "median_bond_angstrom": 1.969}}, "largest_force_left_ev_angstrom": 0.045, "structure_from_learned_potential": {"lattice_angstrom": [[11.848, 0.0, 0.0], [0.0, 11.848, 0.0], [0.0, 0.0, 11.848]], "sites_fractional": [["Zn", 0.7294, 0.6658, 0.3152], ["O", 0.0314, 0.528, 0.8103], ["O", 0.8101, 0.638, 0.5433], ["Zn", 0.4916, 0.6131, 0.273], ["Nd", 0.5883, 0.1342, 0.7285], ["Zn", 0.134, 0.9363, 0.0092], ["O", 0.0272, 0.5409, 0.0607], ["Nd", 0.9875, 0.7303, 0.4189], ["Nd", 0.8339, 0.9887, 0.6029], ["O", 0.1446, 0.6572, 0.2759], ["Nd", 0.3094, 0.0982, 0.501], ["O", 0.7814, 0.9583, 0.0237], ["Zn", 0.581, 0.3083, 0.9356], ["Nd", 0.3493, 0.8326, 0.3852], ["Nd", 0.9005, 0.6841, 0.7231], ["Nd", 0.1671, 0.178, 0.883], ["Zn", 0.2041, 0.7654, 0.1784], ["Zn", 0.6326, 0.0271, 0.9778], ["Nd", 0.1244, 0.4142, 0.6828], ["O", 0.2752, 0.3389, 0.8281], ["O", 0.0761, 0.2802, 0.224], ["O", 0.288, 0.2122, 0.0433], ["O", 0.8604, 0.1099, 0.2189], ["Zn", 0.667, 0.4373, 0.7133], ["O", 0.8818, 0.6022, 0.3138], ["O", 0.5335, 0.9642, 0.8578], ["Nd", 0.2305, 0.5575, 0.4489], ["O", 0.0958, 0.7855, 0.7726], ["O", 0.2782, 0.5031, 0.0322], ["O", 0.5652, 0.482, 0.5956], ["O", 0.2737, 0.6189, 0.7308], ["O", 0.0267, 0.0867, 0.7149], ["O", 0.5024, 0.3223, 0.071], ["O", 0.6237, 0.5321, 0.3303], ["Zn", 0.4092, 0.5961, 0.9985], ["O", 0.7075, 0.0537, 0.4176], ["Zn", 0.5743, 0.9239, 0.4811], ["O", 0.7751, 0.1536, 0.6946], ["O", 0.6351, 0.7592, 0.9465], ["Nd", 0.4363, 0.1557, 0.1906], ["O", 0.6799, 0.1752, 0.9312], ["Zn", 0.182, 0.3014, 0.3764], ["O", 0.248, 0.9637, 0.6429], ["Zn", 0.9189, 0.2866, 0.2228], ["Nd", 0.1507, 0.4685, 0.1889], ["Zn", 0.034, 0.1768, 0.5682], ["O", 0.4167, 0.6343, 0.4079], ["Zn", 0.628, 0.8627, 0.7614], ["O", 0.1775, 0.2374, 0.5306], ["Nd", 0.9243, 0.7006, 0.1297], ["O", 0.9347, 0.8645, 0.2808], ["O", 0.6532, 0.8032, 0.3909], ["Nd", 0.0371, 0.0291, 0.291], ["O", 0.3435, 0.7383, 0.9286], ["O", 0.2121, 0.9896, 0.883], ["Zn", 0.1144, 0.9491, 0.7532], ["O", 0.0727, 0.0732, 0.0763], ["O", 0.8951, 0.6988, 0.9342], ["O", 0.9793, 0.2638, 0.8854], ["O", 0.569, 0.3269, 0.7776], ["O", 0.5498, 0.7171, 0.7265], ["O", 0.7357, 0.7564, 0.1758], ["Nd", 0.7295, 0.94, 0.2373], ["O", 0.7523, 0.5294, 0.0775], ["O", 0.7936, 0.8516, 0.7604], ["O", 0.2016, 0.7495, 0.5087], ["Zn", 0.6566, 0.6553, 0.0716], ["O", 0.9773, 0.8526, 0.5688], ["Nd", 0.6003, 0.672, 0.5389], ["Nd", 0.8975, 0.4616, 0.4684], ["Nd", 0.4693, 0.3885, 0.4466], ["Zn", 0.907, 0.2247, 0.7456], ["O", 0.5521, 0.2594, 0.31], ["O", 0.0504, 0.5774, 0.5767], ["Nd", 0.4634, 0.8468, 0.0371], ["Zn", 0.1478, 0.6882, 0.6522], ["O", 0.3146, 0.4323, 0.5721], ["Nd", 0.8877, 0.4623, 0.9445], ["O", 0.5565, 0.0099, 0.1248], ["Nd", 0.365, 0.8115, 0.7304], ["O", 0.9473, 0.1011, 0.4557], ["O", 0.0764, 0.4381, 0.3895], ["O", 0.5144, 0.5195, 0.9029], ["Nd", 0.4092, 0.4677, 0.7427], ["Zn", 0.6246, 0.6274, 0.8465], ["O", 0.3075, 0.4118, 0.3227], ["Nd", 0.151, 0.6465, 0.9168], ["O", 0.8355, 0.3168, 0.0875], ["O", 0.2615, 0.1605, 0.2982], ["Zn", 0.1315, 0.9007, 0.5431], ["O", 0.1847, 0.9589, 0.4018], ["O", 0.3284, 0.8587, 0.1843], ["Zn", 0.1786, 0.1781, 0.1538], ["O", 0.8126, 0.3262, 0.3424], ["Zn", 0.5711, 0.1418, 0.4262], ["O", 0.4964, 0.6602, 0.1254], ["O", 0.4847, 0.203, 0.5516], ["O", 0.9595, 0.3262, 0.6216], ["Nd", 0.8686, 0.1377, 0.0132], ["Zn", 0.7923, 0.8261, 0.9283], ["Nd", 0.6767, 0.3899, 0.192], ["O", 0.1003, 0.7918, 0.0583], ["O", 0.6337, 0.9679, 0.6265], ["O", 0.4614, 0.0136, 0.3841], ["Zn", 0.3486, 0.359, 0.9976], ["O", 0.7596, 0.5375, 0.7912], ["O", 0.4513, 0.8271, 0.5514], ["Zn", 0.8152, 0.1678, 0.3803]]}, "structure_after_r2scan": {"lattice_angstrom": [[11.399, 0.154, 0.109], [0.154, 11.796, 0.373], [0.109, 0.373, 11.84]], "sites_fractional": [["Zn", 0.7142, 0.6585, 0.3135], ["O", 0.0304, 0.5271, 0.804], ["O", 0.8044, 0.623, 0.5443], ["Zn", 0.4573, 0.5873, 0.2657], ["Nd", 0.5844, 0.1368, 0.7325], ["Zn", 0.1618, 0.9374, 0.0289], ["O", 0.0272, 0.5341, 0.0647], ["Nd", 0.9683, 0.7225, 0.4223], ["Nd", 0.8289, 0.9887, 0.6064], ["O", 0.1252, 0.6494, 0.2701], ["Nd", 0.3143, 0.0943, 0.5085], ["O", 0.8022, 0.9482, 0.0228], ["Zn", 0.6072, 0.2962, 0.9429], ["Nd", 0.3524, 0.8461, 0.3737], ["Nd", 0.8973, 0.6768, 0.7163], ["Nd", 0.1843, 0.1911, 0.9104], ["Zn", 0.1959, 0.7606, 0.1788], ["Zn", 0.6473, 0.0183, 0.9802], ["Nd", 0.1202, 0.4057, 0.6704], ["O", 0.2617, 0.3288, 0.7964], ["O", 0.0808, 0.2836, 0.2292], ["O", 0.3125, 0.2331, 0.0569], ["O", 0.8589, 0.1071, 0.2166], ["Zn", 0.6713, 0.4358, 0.7141], ["O", 0.8754, 0.5942, 0.3125], ["O", 0.5336, 0.974, 0.8668], ["Nd", 0.233, 0.5698, 0.4383], ["O", 0.0988, 0.7844, 0.7606], ["O", 0.2758, 0.507, 0.0307], ["O", 0.5637, 0.4752, 0.5957], ["O", 0.2812, 0.6223, 0.7278], ["O", 0.9921, 0.0662, 0.7066], ["O", 0.5383, 0.3188, 0.0851], ["O", 0.6108, 0.5249, 0.3329], ["Zn", 0.3982, 0.6171, 0.9925], ["O", 0.715, 0.0404, 0.4211], ["Zn", 0.5802, 0.9234, 0.4859], ["O", 0.7653, 0.1653, 0.6741], ["O", 0.6288, 0.7594, 0.9384], ["Nd", 0.4582, 0.1572, 0.2047], ["O", 0.7022, 0.1633, 0.9208], ["Zn", 0.1612, 0.2877, 0.3889], ["O", 0.2374, 0.9602, 0.6409], ["Zn", 0.9202, 0.279, 0.2117], ["Nd", 0.1581, 0.4677, 0.1934], ["Zn", 0.0257, 0.1693, 0.5707], ["O", 0.4183, 0.6572, 0.4067], ["Zn", 0.6207, 0.8584, 0.7669], ["O", 0.1771, 0.2304, 0.5449], ["Nd", 0.9225, 0.6933, 0.1315], ["O", 0.9343, 0.8569, 0.2731], ["O", 0.6627, 0.8018, 0.3958], ["Nd", 0.0361, 0.016, 0.287], ["O", 0.3313, 0.7575, 0.9236], ["O", 0.2072, 0.0034, 0.8845], ["Zn", 0.1096, 0.9543, 0.7618], ["O", 0.0955, 0.0803, 0.0953], ["O", 0.9043, 0.6883, 0.9288], ["O", 0.9865, 0.2514, 0.8805], ["O", 0.5671, 0.3266, 0.7892], ["O", 0.5467, 0.7146, 0.723], ["O", 0.7274, 0.7568, 0.1747], ["Nd", 0.7321, 0.9329, 0.2409], ["O", 0.7541, 0.5385, 0.0804], ["O", 0.7939, 0.8462, 0.7568], ["O", 0.1911, 0.755, 0.4871], ["Zn", 0.646, 0.6615, 0.0763], ["O", 0.9626, 0.8444, 0.5619], ["Nd", 0.5841, 0.6699, 0.5352], ["Nd", 0.8938, 0.4529, 0.4644], ["Nd", 0.474, 0.3877, 0.4495], ["Zn", 0.8985, 0.2154, 0.7484], ["O", 0.5645, 0.2612, 0.3206], ["O", 0.0517, 0.5792, 0.5669], ["Nd", 0.4557, 0.8593, 0.0278], ["Zn", 0.1488, 0.6859, 0.6417], ["O", 0.3103, 0.4369, 0.5649], ["Nd", 0.8894, 0.4672, 0.9477], ["O", 0.5619, 0.0025, 0.1282], ["Nd", 0.3535, 0.8056, 0.7262], ["O", 0.9571, 0.095, 0.4493], ["O", 0.0881, 0.435, 0.3948], ["O", 0.4937, 0.5135, 0.9091], ["Nd", 0.4023, 0.4568, 0.7414], ["Zn", 0.6148, 0.6209, 0.8514], ["O", 0.3437, 0.4647, 0.299], ["Nd", 0.135, 0.6503, 0.9136], ["O", 0.8304, 0.3121, 0.0785], ["O", 0.2859, 0.1929, 0.3145], ["Zn", 0.1203, 0.9025, 0.5389], ["O", 0.1945, 0.9751, 0.4015], ["O", 0.2965, 0.8834, 0.1634], ["Zn", 0.1994, 0.1849, 0.1715], ["O", 0.8209, 0.3237, 0.3406], ["Zn", 0.5793, 0.139, 0.44], ["O", 0.4781, 0.6737, 0.1253], ["O", 0.4827, 0.2021, 0.5578], ["O", 0.9513, 0.3226, 0.6167], ["Nd", 0.881, 0.1321, 0.016], ["Zn", 0.8024, 0.823, 0.9229], ["Nd", 0.6829, 0.395, 0.2007], ["O", 0.0937, 0.7904, 0.0518], ["O", 0.6206, 0.9728, 0.6335], ["O", 0.4667, 0.0203, 0.3765], ["Zn", 0.3914, 0.3871, 0.0314], ["O", 0.7565, 0.5329, 0.7986], ["O", 0.4442, 0.8349, 0.5442], ["Zn", 0.8171, 0.1629, 0.3785]]}, "run_times": ["r²SCAN and HSE06 on the channel's crystal in our DFT code (8 atoms): 26 s on 16 vCPUs (Intel Xeon).", "melt, quench and vibrations of the glass with PET-MAD, 6 runs (108 atoms): 2,023 to 2,777 s each on 4 vCPUs (AMD EPYC).", "r²SCAN relaxation of the glass in our DFT code, 6 runs (108 atoms): 214 to 611 s each on 16 vCPUs (AMD EPYC, Intel Xeon).", "levels of the glass in our DFT code, once with HSE06 and twice with dielectric-dependent PBE0, 6 runs (108 atoms): 543 to 643 s each on 16 vCPUs (Intel Xeon).", "melt and quench of the insulator on the channel with PET-MAD, 10 runs (221 atoms): 904 to 1,437 s each on 16 vCPUs (AMD EPYC).", "r²SCAN relaxation of the stack in our DFT code, 10 runs (221 atoms): 202 to 456 s each on 16 vCPUs (AMD EPYC, Intel Xeon)."]}